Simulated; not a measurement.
{"formula": "ScTaAl4", "space_group": "F-43m", "property": "electric field gradients and quadrupole couplings", "method": {"name": "r²SCAN", "program": "dft", "known_error": "In our tests on 74 crystals, 83 quadrupole couplings of various elements lay typically 10% from the measured ones, and within 25% four times in five, though small ones can be far off."}, "notes": ["The gradients are for atoms at rest. Vzz is the tensor's principal value of largest size. A coupling is the size of eQVzz/h, for the isotope's tabulated quadrupole moment Q (Stone, IAEA, INDC(NDS)-0833, 2021).", "Spin–orbit coupling is left out, which can move the gradients at and beside Ta. In our tests it moved some heavy elements' by next to nothing, and Bi's in Bi₂Se₃ by over half."], "values": {"sites": {"Sc": {"Vzz_1e21_V_per_m2": 0.0}, "Ta": {"Vzz_1e21_V_per_m2": 0.0}, "Al": {"Vzz_1e21_V_per_m2": 0.29, "asymmetry": 0.0, "Vzz_axis": "along ⟨111⟩", "isotope": "27Al", "quadrupole_coupling_size_MHz": 1.02, "highest_NQR_line_MHz": 0.307}}}, "structure": {"cell": {"a": 7.35}, "sites": [["Sc", "4a", 0, 0, 0], ["Ta", "4c", 0.25, 0.25, 0.25], ["Al", "16e", 0.6246, 0.6246, 0.6246]], "relaxed_in": "r²SCAN", "starting_structure": "a calculated one from the Alexandria database"}, "ground_state": {"method": "r²SCAN", "program": "dft", "energy_above_hull_meV_per_atom": 44, "magnetic_order": "none"}, "notes_on_the_results": {"notes": ["Among the atoms of Al, Vzz lies along 4 different directions.", "By Löwdin's projections, Al's p orbital along the axis of Vzz holds 0.69 electrons, and the two across it 0.85 each on average. These counts move charge from anions to cations, so they compare only between sites with like neighbours, and to about 0.03 electron. In our tests an imbalance of under 0.2 electron followed the gradient poorly.", "The remaining notes are on the crystal's structure and ground state.", "Spin–orbit coupling takes the ground state's density of states at the Fermi level from 0.10 to 0.03 per eV per atom."]}, "run_times": {"this_property": ["r²SCAN single point with electric field gradients, 2 runs (6 atoms): 6 s (12×12×12 k-mesh) and 11 s (16×16×16 k-mesh) on 4 vCPUs (AMD EPYC).", "r²SCAN single point (6 atoms, 1,024 k-points): 6 s on 4 vCPUs (AMD EPYC).", "Together these used 92 vCPU-seconds."]}}